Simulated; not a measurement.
{"formula": "Li2O", "space_group": "Fm-3m", "property": "the band gap as a Kohn–Sham gap plus an explicit derivative discontinuity", "method": {"name": "the GLLB-SC potential, starting from the crystal as relaxed in r²SCAN", "program": "GPAW 26.7.0", "run_in": "GLLB-SC", "in_general": "Kuisma and colleagues' potential (2010) models exact exchange, and jumps when an electron is added. It runs self-consistently on the ground state's structure, in any antiferromagnetic order, without spin–orbit coupling. Against measured gaps (Tran and Blaha's list, 2017), at measured cells, ours err by 0.35 eV without bias for 29 common s–p semiconductors. They average 0.8 eV too high for 19 wide-gap insulators, and 0.9 too low for four copper(I) compounds. GPAW gives the levels and the discontinuity, and our own scripts find the band edges. Any check in JDFTx uses pseudopotentials from an atomic solver of our own, since it can't read GPAW's files."}, "structure": {"cell": {"a": 4.573}, "sites": [["Li", "8c", 0.25, 0.25, 0.25], ["O", "4a", 0, 0, 0]], "relaxed_in": "r²SCAN", "starting_structure": "a measured one from the Crystallography Open Database"}, "values": {"band_gap_in_GLLB-SC_in_eV": 9.24, "excess_of_the_least_direct_gap_over_the_band_gap_in_GLLB-SC_in_eV": 0.05}, "notes_on_the_results": {"notes": ["Band gap in GLLB-SC, by GPAW, on the structure that r²SCAN gave: 9.24 eV, indirect, from Γ to X. The least direct gap is 9.29 eV, at Γ.", "The Kohn–Sham levels lie 6.41 eV apart, and the derivative discontinuity raises the empty ones by 2.84 eV.", "Band gap in r²SCAN itself, by our DFT code in the ground state: 5.77 eV, indirect, from Γ to X."]}, "run_times": {"this_calculation": ["GPAW, GLLB-SC ground state and band-edge search (3 atoms, 7×7×7 k-mesh): 13 s on 16 vCPUs (Intel Xeon)."]}}